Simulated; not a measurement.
{"material": "amorphous Ge₄₆Se₄₀S₁₄", "family": "infrared chalcogenide glasses", "design": {"base": "Ge", "second": "S", "second_percent": 14, "third": "Se", "third_percent": 40, "fourth": null, "fourth_percent": 0}, "nominal_atomic_percent": {"Ge": 46.0, "S": 14.0, "Se": 40.0}, "method": "A learned potential (a NEP) cooled 6 melts of about 100 atoms (starting temperature 1200 K) at 0.7 K/ps, under 0.3 GPa, and another, PET-MAD, annealed them. r²SCAN+rVV10 then relaxed each glass's atoms and volume at 0 K. The melts were cooled under a load, which was chosen to bring six trial glasses near their measured densities. So fast a quench leaves more disorder than a real glass has, and the composition may really crystallise or unmix. VASP then calculated the cells in r²SCAN+rVV10 at one k-point, without spin. A cell counts as relaxed if no force is over 0.15 eV/Å. A learned potential proposes how the ions follow a strain or a field, and directions in which it slides are pinned. That can leave one cell's modulus a fifth too high. The moduli are Voigt's averages, an upper bound. Neighbours are counted within 0.4 Å of the sum of their covalent radii but not across four-membered rings, and their means are over the atoms. The mean bond length averages each kind of bond's median. The formation energy is from the elements' crystals and molecules, whose runs had their own cutoff and k-meshes, with no correction. The electrons' responses are plain r²SCAN's. The spectrum is of independent electrons on a finer mesh, with the empty bands raised by HSE06's shift. Tauc's line is fitted where α is 100,000 to 400,000 per cm. The index is at 1550 nm, from that spectrum alone. The index leaves out the defects' absorption, below the Tauc gap or under 0.25 eV in r²SCAN. A nearly gapless cell's index can be a fifth from the others'.", "check_against_measurements": {"summary": "Against measurements on chalcogenide films and glasses, this method's mean error, and its root-mean-square error in a change, were: density 3% low and 4% (32 cases, and 1 with no value); Young's modulus 14% low and 20% (32 cases); index 7% high and 11% (18 cases); dielectric constant κ 4% high and 24% (8 cases, and 2 with no value); Tauc gap 22% low and 29% (27 cases). Over amorphous materials of all sorts, they were 1% high and 2% for 50 bond lengths, and 1% high and 13% for 53 coordination numbers. Between like materials the Tauc gap did no better than predicting no change. There were too few cases to judge dielectric constant κ. No formation energy or thermal conductivity was compared.", "properties": {"density": {"bar": "met", "least_change_taken_as_resolved": "10%"}, "Young's modulus": {"bar": "missed, with an error in a change of 20%, against a bar of 13% and 44% for predicting no change", "least_change_taken_as_resolved": "22%"}, "refractive index": {"bar": "missed, with an error in a change of 11%, against a bar of 3.5% and 22% for predicting no change", "least_change_taken_as_resolved": "13%"}, "mean bond length": {"bar": "missed, with an error in a change of 2.7% among films, against a bar of 2% and 22% for predicting no change", "least_change_taken_as_resolved": "4%"}, "mean coordination number": {"bar": "missed, with an error in a change of 13% (15% among films), against a bar of 10% and 69% for predicting no change", "least_change_taken_as_resolved": "17%"}}, "failed": {"Tauc gap, between like materials": "an error in a change of 29%, against a bar of 9% and 24% for predicting no change"}}, "remarks": ["Tauc's line is fitted to the cells' mean r²SCAN spectrum of independent electrons, raised by that much, where α is 100,000 to 400,000 cm⁻¹."], "density_g_per_cm3": {"mean": 4.382, "standard_error": 0.047, "cells": 6}, "youngs_modulus_gpa": {"mean": 28.037, "standard_error": 1.151, "cells": 6}, "refractive_index": {"mean": 3.278, "standard_error": 0.126, "cells": 4}, "static_dielectric_constant": {"mean": 17.61, "standard_error": 2.189, "cells": 3}, "tauc_gap_ev": {"mean": 1.037, "standard_error": 0.047, "cells": 4}, "mean_coordination": {"mean": 2.9, "standard_error": 0.013, "cells": 6}, "mean_bond_length_angstrom": {"mean": 2.441, "standard_error": 0.011, "cells": 6}, "formation_energy_ev_per_atom": {"mean": -0.158, "standard_error": 0.002, "cells": 6}, "reuss_lower_bound_on_youngs_modulus_gpa": 26.144, "neighbours": {"Ge": {"Ge": {"number": 0.739, "median_distance_angstrom": 2.558}, "S": {"number": 0.721, "median_distance_angstrom": 2.326}, "Se": {"number": 2.062, "median_distance_angstrom": 2.461}}, "S": {"Ge": {"number": 2.369, "median_distance_angstrom": 2.326}}, "Se": {"Ge": {"number": 2.371, "median_distance_angstrom": 2.461}}}, "spectrum": {"note": "Near and below the gap it includes the defect states that so fast a quench leaves.", "photon_energy_ev": [0.5, 1.0, 1.5, 2.0, 2.5, 3.0, 3.5, 4.0], "epsilon_2": [0.004, 3.635, 2.828, 4.082, 5.695, 7.272, 8.705, 10.059]}, "notes_on_the_results": {"remarks": ["Cell 3 gave no response to a field. Its ε∞ was very uneven or far too large, as a level in the gap can make it, and is left out.", "HSE06's highest filled and lowest empty levels at Γ, which may be a defect's, lie 1.17, 1.17, 0.81, 1.21 eV apart in the cells. It puts the six levels on each side of the gap 0.41 eV further apart, on average, than r²SCAN does.", "The cells' own indices are 3.250, 2.974, 3.272, 3.588, and those cells' mean density is 4.389 g/cm³."]}, "run_times": ["melt and quench on a learned NEP in LAMMPS, and an anneal on PET-MAD-S 1.6, 6 runs (100 atoms): 1,077 to 1,409 s each on 4 vCPUs (AMD EPYC).", "r²SCAN+rVV10 relaxation in VASP, 6 runs (100 atoms): 489 to 880 s each on 16 vCPUs (AMD EPYC, Intel Xeon).", "r²SCAN response to a field in VASP, 4 runs (100 atoms): 1,131 to 3,412 s each on 16 vCPUs (AMD EPYC, Intel Xeon).", "r²SCAN+rVV10 force constants in VASP, 4 runs (100 atoms): 390 to 745 s each on 16 vCPUs (AMD EPYC, Intel Xeon).", "r²SCAN+rVV10 elastic constants in VASP, 6 runs (100 atoms): 693 to 1,191 s each on 16 vCPUs (AMD EPYC, Intel Xeon).", "HSE06 levels in VASP, 4 runs (100 atoms): 198 to 324 s each on 16 vCPUs (AMD EPYC).", "r²SCAN optical spectrum in VASP, 4 runs (100 atoms): 396 to 619 s each on 16 vCPUs (AMD EPYC, Intel Xeon)."]}